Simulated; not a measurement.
{"formula": "PbVO3", "space_group": "Pm-3m", "property": "band gap", "method": {"name": "HSE06, without phonons or spin–orbit coupling", "program": "dft", "known_error": "In our tests on seven magnetic oxides of Ti or V, HSE06's gap was 0.9 to 2.2 eV wider than the measured one."}, "notes": ["The least direct gap is taken within one spin.", "Spin–orbit coupling, which is left out, may narrow or close this gap.", "In our tests on 186 insulators with lead, it took 0.3 eV off the gap in the median, and up to 1.4.", "HSE06 can hold up moments and open a false gap in a compound that is really a metal, as many with one d electron or a mixed valence are.", "HSE06 with spin–orbit coupling isn't set up here for magnets.", "The remaining notes are on the crystal's structure and ground state.", "A real form can lie above another if it is made at high pressure or temperature. DFT can also misrank two forms, as r²SCAN puts rutile above anatase, and hcp Co above bcc.", "r²SCAN+U can choose the wrong magnetic order, or give one to a crystal that really has none.", "A U can give moments to a compound with one d electron that really has none, as it does the metal SrVO₃, and VO₂, whose ions really pair."], "caution": "Some of these results are doubtful; see the notes after them.", "values": {"band_gap_eV": 0.44, "gap_type": "indirect", "valence_top_at": "M", "conduction_bottom_at": "Γ", "least_direct_gap_eV": 2.12, "least_direct_gap_at": "X", "band_gap_with_spin_orbit_eV": null, "sizes_of_the_largest_moments_within_atomic_spheres_μB": {"V": 0.82}}, "structure": {"cell": {"a": 3.877}, "sites": [["Pb", "1a", 0, 0, 0], ["V", "1b", 0.5, 0.5, 0.5], ["O", "3c", 0, 0.5, 0.5]], "relaxed_in": "r²SCAN+U (U = 1 eV on V)", "starting_structure": "a calculated one from the Materials Project"}, "ground_state": {"method": "r²SCAN+U", "program": "dft", "energy_above_hull_meV_per_atom": 90, "band_gap_eV": 0.0, "band_gap_with_spin_orbit_eV": 0.0, "magnetic_order": "ferromagnetic"}, "notes_on_the_results": {"notes": ["Those differ slightly, which adds to the error of any difference between the runs, and can by itself fail a check.", "Both edges belong to the majority spin.", "HSE06's state is the lower of two that were found with the d or f orbitals filled differently, by 56 meV per atom.", "The remaining notes are on the crystal's structure and ground state.", "Another structure of this formula, a measured one (COD 4000425) in space group P4mm, lies 75 meV per atom below the crystal.", "The V ions lie on a symmetry axis and, by a rough count from the net moment, may have their d level partly filled, and no run started from a Jahn–Teller distortion that alternates from ion to ion. So r²SCAN+U could have missed a gap that needs such a distortion, or an order of the orbitals or charges.", "The crystal comes out as a metal with its U, which suits insulators: a U favours moments, and an order of charges or orbitals that would open a gap can be missed."]}, "run_times": {"this_property": ["HSE06 single point with band energies (5 atoms, 256 k-points, bands at 1 k-point, spin-polarised): 33 s on 16 vCPUs (AMD EPYC).", "PBEsol+U single point, 3 runs (5 atoms, 54 k-points, spin-polarised): 3 s each on 4 vCPUs (AMD EPYC), summing to 9 s.", "PBEsol+U search for the lowest filling of the orbitals (5 atoms, 54 k-points, spin-polarised, light settings): 27 s on 4 vCPUs (AMD EPYC).", "PBEsol+U single point (5 atoms, 54 k-points, spin-polarised): 5 s on 4 vCPUs (AMD EPYC).", "HSE06 single point with band energies, 2 runs (5 atoms, 256 k-points, spin-polarised): 17 s (bands at 1 k-point) and 18 s (bands at 9 k-points) on 16 vCPUs (AMD EPYC).", "Together these used 21 vCPU-minutes."]}}